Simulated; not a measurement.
{"formula": "Ti2VPdN", "space_group": "P4/mmm", "property": "orbital make-up of the electronic states", "method": {"name": "r²SCAN, with Löwdin's projections of the states", "program": "our DFT code", "known_error": "In our tests on 61 crystals, our DFT code and VASP agreed within 0.05 eV on a centre and 1 point on a share nine times in ten, but another choice of orbitals often changes a share by 10 to 60% of itself, and typically moves a centre by 0.1 eV, or by 0.3 for an early metal's d and 0.7 for a metal's p."}, "notes": ["Our DFT code projects the states on free atoms' orbitals, made orthogonal by Löwdin's method, and our own script averages over energy, so counts and shares are approximate.", "A shell's centre is the mean energy of the middle 80% of its filled states, over all its element's atoms, and its marks are the means around their 10% and 90% points. Its count includes its share of the bonds, so a formally empty shell has one too.", "What a shell has below the lowest energy that is counted, as in the 2s bands of N, O and F, is left out, so its count can be short.", "Energies are from the Fermi level, and states are counted down to −12 eV. A shell may have gaps between its marks, so its centre is a mean and needn't be a level. Weight in a distant band can pull a mark far out, and the centre too.", "Densities of states are of both spins, and are converged to about 5%, except beside narrow peaks and in dips. Those at the Fermi level are averaged over about 0.1 eV, so beside a steep edge they take in its tail.", "The rest of the states lies in shells that aren't named, such as most elements' outer s, or in no orbital, as between the atoms. Most metals' empty p shells aren't projected on, so their neighbours' counts and shares take in part of that weight.", "The remaining notes are on the crystal's structure and ground state.", "r²SCAN can give a metal moments that are too large, or that the real one lacks, and can choose the wrong order."], "structure": {"cell": {"a": 4.127, "c": 3.897}, "sites": [["Ti", "2e", 0, 0.5, 0.5], ["V", "1a", 0, 0, 0], ["Pd", "1c", 0.5, 0.5, 0], ["N", "1b", 0, 0, 0.5]], "relaxed_in": "r²SCAN", "starting_structure": "a calculated one from the Alexandria database"}, "values": {"filled_shells": {"Ti 3d": {"electrons_per_atom": 2.7, "centre_eV": -2.16, "lower_mark_eV": -5.6, "upper_mark_eV": -0.5}, "V 3d": {"electrons_per_atom": 3.7, "centre_eV": -1.79, "lower_mark_eV": -5.4, "upper_mark_eV": -0.5}, "Pd 4d": {"electrons_per_atom": 9.2, "centre_eV": -3.58, "lower_mark_eV": -4.3, "upper_mark_eV": -2.4}, "N 2p": {"electrons_per_atom": 4.2, "centre_eV": -5.64, "lower_mark_eV": -6.9, "upper_mark_eV": -3.8}}, "states_at_the_fermi_level_per_eV_per_atom": 0.34, "mean_states_per_eV_per_atom_in_ranges_from_the_fermi_level": {"−1.5 to 0 eV": 0.9, "−0.3 to 0 eV": 0.32, "0 to 0.3 eV": 0.55, "0 to 1.5 eV": 0.87}, "shares_at_the_fermi_level_percent": {"Ti 3d": 58, "V 3d": 15, "Pd 4d": 9, "N 2p": 1, "the rest": 16}, "states_at_the_fermi_level_per_eV_per_atom_of_its_element": {"Ti 3d": 0.49, "V 3d": 0.26, "Pd 4d": 0.15, "N 2p": 0.013}}, "ground_state": {"method": "r²SCAN", "program": "our DFT code", "energy_above_hull_meV_per_atom": 17, "magnetic_order": "antiferromagnetic"}, "notes_on_the_results": {"notes": ["Within 1.5 eV of the Fermi level the density of states, per eV and atom and averaged over about 0.1 eV, is highest (1.40) at −0.80 eV. It stays above half of that from −1.33 to −0.43 eV. Within 1.5 eV of the Fermi level it is lowest (0.25) at −0.10 eV."]}, "run_times": {"this_property": ["Our DFT code, r²SCAN single point with density of states (10 atoms, 405 k-points, 2,304-point k-mesh for the density of states, spin-polarised): 24 s on 16 vCPUs (AMD EPYC)."]}}